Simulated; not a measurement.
{"formula": "FeSb2O6", "space_group": "P4_2/mnm", "property": "altermagnetism and spin splitting", "method": {"name": "r²SCAN+U (U = 2.5 eV on Fe)", "program": "dft", "known_error": "Its classing of a given order agreed with a second analysis for all 137 antiferromagnets in our tests, so it is as sure as the calculated order and structure."}, "notes": ["These values belong to the calculated collinear order, which may well not be the real one, and another order would have others.", "In the calculated order, spins are opposed in half of the Fe–Fe pairs at 4.69 Å and in half at 5.75 Å. The real crystal's pattern can be another.", "The values leave out spin–orbit coupling.", "The remaining notes are on the crystal's structure and ground state.", "r²SCAN+U can choose the wrong magnetic order, or give one to a crystal that really has none."], "caution": "The crystal's structure or ground state is in some doubt; see the notes after the results.", "structure": {"cell": {"a": 4.688, "c": 9.388}, "sites": [["Fe", "2a", 0, 0, 0], ["Sb", "4e", 0, 0, 0.3322], ["O", "4f", 0.312, 0.312, 0], ["O", "8j", 0.2999, 0.2999, 0.3254]], "relaxed_in": "r²SCAN+U (U = 2.5 eV on Fe)", "starting_structure": "a calculated one from the Materials Project"}, "values": {"is_altermagnet": false, "largest_spin_moment_within_a_sphere_μB": 3.47, "best_other_order_less_best_altermagnet_meV_per_magnetic_atom": -6.1}, "ground_state": {"method": "r²SCAN+U", "program": "dft", "energy_above_hull_meV_per_atom": 0, "magnetic_order": "antiferromagnetic", "kind_of_order_is_decided_in_this_method": false}, "notes_on_the_results": {"notes": ["It isn't an altermagnet, since a translation takes one spin's atoms to the other's, which makes the two spins' bands the same at every k-point. Of the orders that were searched, the best altermagnet lies 6.1 meV per Fe higher. That compares the best order of each sort on the structure and k-points of the search's rougher runs, and so leaves out what each gains by relaxing.", "The remaining notes are on the crystal's structure and ground state.", "The magnetic order is undecided, since the lowest states are too close to rank with confidence.", "The crystal comes out as a metal with its U, which suits insulators: a U favours moments, and an order of charges or orbitals that would open a gap can be missed."]}}